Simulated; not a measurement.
{"formula": "RhSe2", "space_group": "Pa-3", "property": "band gap", "method": {"name": "HSE06, without phonons or spin–orbit coupling", "program": "dft", "known_error": "In our tests HSE06 closed several narrow gaps, of up to 0.3 eV, and an optical one of 0.75 eV. A zero can also be false where the real crystal has a lower symmetry."}, "notes": ["The calculation keeps the crystal's symmetry, so it could miss a gap that needs orbitals or charges to order, or atoms to pair.", "The remaining notes are on the crystal's structure and ground state.", "A real form can lie above another if it is made at high pressure or temperature. DFT can also misrank two forms, as r²SCAN puts rutile above anatase, and hcp Co above bcc."], "caution": "The crystal's structure or ground state is in some doubt; see the notes after the results.", "values": {"band_gap_eV": 0.0}, "measured": ["Measured on RhSe2 (phase not stated): optical gap 0.6 eV (300 K, direct).", "Measured on RhSe2 (phase not stated): optical gap 0.6 eV (298 K)."], "structure": {"cell": {"a": 6.049}, "sites": [["Rh", "4a", 0, 0, 0], ["Se", "8c", 0.3778, 0.3778, 0.3778]], "relaxed_in": "r²SCAN", "starting_structure": "a calculated one from the Materials Project"}, "ground_state": {"method": "r²SCAN", "program": "dft", "energy_above_hull_meV_per_atom": 62, "band_gap_eV": 0.0, "magnetic_order": "none"}, "notes_on_the_results": {"notes": ["The remaining notes are on the crystal's structure and ground state.", "The crystal lies 62 meV per atom above another structure of this formula, one from the Materials Project in space group Pnma."]}, "run_times": {"this_property": ["HSE06 single point with band energies (12 atoms, 5×5×5 k-mesh, bands at 9 k-points): 3.6 min on 16 vCPUs (AMD EPYC).", "HSE06 single point (12 atoms, 5×5×5 k-mesh): 25 s on 16 vCPUs (AMD EPYC).", "Together these used 65 vCPU-minutes."]}}